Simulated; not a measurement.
{"formula": "Cu2PtIn", "space_group": "P4/mmm", "property": "relaxed structure and formation energy", "method": {"name": "r²SCAN", "program": "our DFT code", "known_error": "On alloys and other crystals with few anions or none in our tests, it missed measured formation enthalpies by 0.05 eV per atom and volumes by 1.5% on average. Its competing phases and elements may have used any of our builds. Put on one zero, their energies agreed within 0.13 meV per atom in nine of ten, but about one magnetic run in fifty ended in another state."}, "notes": ["A learned potential took the relaxation's first steps, and DFT finished it. No distortion of lower symmetry was looked for, except any that an order of spins or orbitals brings, so the crystal may be unstable against one.", "The values with spin–orbit coupling rest on a further run, with no atom moved. All the others leave it out. In our tests on six compounds, our DFT code and VASP differed by 0.01 eV per atom on average in the coupling's effect on the formation energy.", "The hull is built from a list of measured and predicted phases of these elements, in the same method. Most of those were relaxed by a learned potential and then loosely by DFT, which in a few left the potential's cell as it was.", "In our tests the cohesive energies of 22 transition metals missed by 0.4 eV per atom on average, and a compound carries its elements' errors in proportion.", "The states at the Fermi level are averaged over about 0.1 eV.", "The formation energy is relative to fcc Cu, fcc Pt and tetragonal In.", "Our list of phases has no other structure of this formula, so none was compared."], "structure": {"cell": {"a": 3.914, "c": 3.819}, "sites": [["Cu", "2e", 0, 0.5, 0.5], ["Pt", "1a", 0, 0, 0], ["In", "1c", 0.5, 0.5, 0]], "relaxed_in": "r²SCAN", "before_relaxation": {"source": "a calculated one from the Alexandria database", "space_group": "P4/mmm", "cell": {"a": 3.947, "c": 3.891}, "sites": [["Cu", "2e", 0, 0.5, 0.5], ["Pt", "1a", 0, 0, 0], ["In", "1c", 0.5, 0.5, 0]]}}, "values": {"formation_energy_eV_per_atom": -0.24, "energy_above_hull_meV_per_atom": 75, "cohesive_energy_eV_per_atom": 4.21, "band_gap_eV": 0.0, "states_at_fermi_level_per_eV_per_atom": 0.36, "unenhanced_sommerfeld_coefficient_mJ_per_K2_per_mol_of_atoms": 0.85, "density_g_per_cm3": 12.4, "volume_Å3_per_atom": 14.63, "magnetic_order": "none", "formation_energy_with_spin_orbit_eV_per_atom": -0.224, "band_gap_with_spin_orbit_eV": 0.0, "states_at_fermi_level_with_spin_orbit_per_eV_per_atom": 0.37, "dimensions_of_bonding": 3, "is_polar": false, "nearest_neighbours_Å": {"Cu–In": 2.73, "Cu–Pt": 2.73}, "neighbours": {"Cu": "4 Pt at 2.73 Å, 4 In at 2.73 Å and 4 Cu at 2.77 Å [cuboctahedron]", "Pt": "8 Cu at 2.73 Å and 4 In at 2.77 Å [cuboctahedron]", "In": "8 Cu at 2.73 Å and 4 Pt at 2.77 Å [cuboctahedron]"}, "shortest_distances_of_other_pairs_Å": {"Pt–Pt": 3.82, "In–In": 3.82}, "lowest_mixture_of_other_formulas": [{"formula": "PtCu7", "space_group": "Fm-3m", "share_of_atoms": 0.571, "formation_energy_eV_per_atom": -0.088, "structure_is_from": "Alexandria"}, {"formula": "PtIn2", "space_group": "Fm-3m", "share_of_atoms": 0.214, "formation_energy_eV_per_atom": -0.608, "structure_is_from": "the Materials Project"}, {"formula": "PtIn", "space_group": "P6_3/mmc", "share_of_atoms": 0.214, "formation_energy_eV_per_atom": -0.626, "structure_is_from": "OQMD"}], "energy_above_that_mixture_meV_per_atom": 75}, "notes_on_the_results": {"notes": ["No lower state came from starting with parallel or opposed spins."]}, "run_times": {"relaxation_and_ground_state": ["The learned potential PET-MAD, first guess at the structure, which DFT may not use (4 atoms): 13 s on 4 vCPUs (AMD EPYC).", "Our DFT code, r²SCAN single point, 11 runs: from 4 s (4 atoms, 150 k-points, spin-polarised) to 23 s (8 atoms, 320 k-points, spin-polarised, light settings) on 4 vCPUs (Intel Xeon), summing to 99 s.", "Our DFT code, r²SCAN relaxation (4 atoms, 640 k-points, 5 steps): 7 s on 4 vCPUs (Intel Xeon).", "Our DFT code, r²SCAN relaxation (4 atoms, 3,456 k-points, 5 steps): 14 s on 16 vCPUs (Intel Xeon).", "Our DFT code, r²SCAN single point with band energies (4 atoms, 686 k-points, bands at 333 k-points): 13 s on 4 vCPUs (Intel Xeon).", "Our DFT code, r²SCAN single point with density of states (4 atoms, 2,304 k-points): 19 s on 4 vCPUs (Intel Xeon).", "Our DFT code, r²SCAN+SOC single point with density of states (4 atoms, 2,304 k-points): 21 s on 16 vCPUs (Intel Xeon).", "Together these used 19 vCPU-minutes."]}}